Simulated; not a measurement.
{"formula": "Mn2AlCr3Se8", "space_group": "R-3m", "property": "surface energy and band edges", "of": {"face": "(0 1 -1 2)", "terminations": ["2 Se, with 2 Cr at 0.11 Å beneath it as cut", "Mn, with 2 Se at 1.21 Å and AlCr at 1.33 Å beneath it as cut"]}, "method": {"name": "r²SCAN on a slab", "program": "dft"}, "notes": ["The cut breaks 5.3 Cr–Se (2.56 Å), 3.5 Mn–Se (2.51 Å) and 1.8 Al–Se (2.55 Å) bonds per nm², for the two new faces together.", "The slab's two sides differ, so its energy and stress are their means, and any pair of numbers is in the order of the terminations.", "The slab is bare and stoichiometric. A learned potential (PET-OMat) chose its cut.", "The remaining notes are on the crystal's structure and ground state.", "r²SCAN can choose the wrong magnetic order, or give one to a crystal that really has none."], "caution": "Some of these results are doubtful; see the notes after them.", "structure": {"cell": {"a": 7.558, "c": 18.407}, "sites": [["Mn", "6c", 0, 0, 0.3757], ["Al", "3a", 0, 0, 0], ["Cr", "9d", 0.5, 0, 0.5], ["Se", "6c", 0, 0, 0.2395], ["Se", "18h", 0.1523, 0.8477, 0.0868]], "relaxed_in": "r²SCAN", "starting_structure": "a calculated one, made by putting other elements into a structure from the Materials Project or the Crystallography Open Database and relaxing it with the learned potential PET-OMat", "slab": {"atoms": 42, "thickness_A": 16.0, "surface_cell": {"a": 7.53, "b": 7.56, "gamma": 90.0}}}, "values": {"mean_surface_energy_J_per_m2": null, "ionisation_energy_eV": null, "electron_affinity_eV": null}, "ground_state": {"method": "r²SCAN", "program": "dft", "energy_above_hull_meV_per_atom": 7, "magnetic_order": "ferromagnetic"}, "notes_on_the_results": {"notes": ["As cut, the slab has an electric field inside, from a polar cut or from charge that passes between its sides, and it wasn't relaxed. Another termination of this face needn't have one. Such a field tilts a slab's levels, and makes its energy depend on its thickness. So its figures are unreliable, and none is given as a value.", "The remaining notes are on the crystal's structure and ground state.", "The gap depends on the magnetic order: on the k-points of the final runs in r²SCAN, an order with opposed spins at +2.7 meV per Mn or Cr atom has a gap about 0.4 eV wider than the given order's.", "Without a U, the gap in r²SCAN of a compound with moments on an open d shell can be several times too narrow."], "on_the_method": {"known_error": "None applies, since it gives no value."}}, "run_times": {"this_property": ["The learned potential PET-OMat, first guess at the structure, which DFT may not use (14 atoms): 14 s on 4 vCPUs (AMD EPYC).", "The learned potential PET-OMat, screening and relaxations of candidate slabs, 3 runs (at most 96 atoms): from 91 s (1 face) to 5.2 min (13 faces) on 16 vCPUs (AMD EPYC), summing to 9.8 min.", "r²SCAN single point, 21 runs (spin-polarised): from 41 s (14 atoms, 704 k-points) to 22 min (84 atoms, 32 k-points, cell with vacuum) on 16 vCPUs, summing to 1.9 h.", "r²SCAN single point, 2 runs (14 atoms, spin-polarised): 60 s (96 k-points) and 2.1 min (112 k-points) on 4 vCPUs (Intel Xeon).", "r²SCAN relaxation in a fixed cell, 8 runs (spin-polarised, cell with vacuum): from 3.2 min (56 atoms, 6 k-points, 6 steps) to 8.2 min (84 atoms, 15 k-points, 6 steps) on 16 vCPUs (Intel Xeon), summing to 42 min.", "r²SCAN single point with band energies (84 atoms, 8 k-points, bands at 14 k-points, spin-polarised, cell with vacuum): 16 min on 16 vCPUs (Intel Xeon).", "r²SCAN single point with band energies, 2 runs (14 atoms, bands at 1 k-point, spin-polarised): 16 s (3×3×3 k-mesh) and 30 s (4×4×4 k-mesh) on 4 vCPUs (Intel Xeon).", "HSE06 single point with band energies, 2 runs (14 atoms, 3×3×3 k-mesh, bands at 4 k-points, spin-polarised): 79 to 91 s each on 16 vCPUs (Intel Xeon).", "PBEsol+U single point, 6 runs (14 atoms, 2×2×2 k-mesh, spin-polarised): 5 to 8 s each on 4 vCPUs, summing to 44 s.", "PBEsol+U search for the lowest filling of the orbitals (14 atoms, 2×2×2 k-mesh, spin-polarised, light settings): 33 s on 4 vCPUs (AMD EPYC).", "HSE06 single point, 3 runs (56 atoms, 6 k-points, spin-polarised, cell with vacuum): 14 to 34 min each on 16 vCPUs, summing to 68 min.", "Together these used 68 vCPU-hours.", "These runs were for 5 cuts of its faces together."]}}